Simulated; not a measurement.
{"material": "amorphous Al₅₉Si₄₁ oxynitride with 27% N", "family": "amorphous high-κ oxides", "design": {"base": "Al", "second": "Si", "second_percent": 41, "third": null, "third_percent": 0, "fourth": null, "fourth_percent": 0, "nitrogen": 27}, "nominal_atomic_percent": {"Al": 23.58, "N": 16.21, "O": 43.83, "Si": 16.39}, "method": "One cell of this glass, which learned potentials quenched from the melt and DFT then relaxed. One cell's values scatter about the glass's. Springs kept the hot anions from pairing. So fast a quench leaves more disorder than a real glass has, and the composition may really crystallise or unmix. VASP then calculated the cells in r²SCAN+rVV10 at one k-point, without spin. A cell counts as relaxed if no force is over 0.15 eV/Å. A learned potential proposes how the ions follow a strain or a field, and directions in which it slides are pinned. That can leave one cell's modulus a fifth too high. The moduli are Voigt's averages, an upper bound. Neighbours are counted within 1.32 times the cation's usual distance to its three nearest anions, and their means are over the cations. The mean bond length averages each kind of bond's median. The formation energy is from the elements' crystals and molecules, whose runs had their own cutoff and k-meshes, with no correction. The electrons' responses are plain r²SCAN's. The spectrum is of independent electrons on a finer mesh, with the empty bands raised by HSE06's shift. Tauc's line is fitted where α is 30,000 to 200,000 per cm, and no gap is given where it ends well below the cells' lowest transitions. The index is at 633 nm, from ε∞ in a finite field, with that spectrum's dispersion.", "check_against_measurements": {"summary": "Against measurements on dense films and bulk glasses of oxides and oxynitrides, this method's mean error, and its root-mean-square error in a change, were: density 1% low and 5% (45 cases); Young's modulus 18% low and 21% (29 cases); index 1% high and 3% (34 cases); dielectric constant κ 3% low and 37% (76 cases); Tauc gap 13% low and 23% (31 cases, and 1 with no value). Over amorphous materials of all sorts, they were 1% high and 2% for 50 bond lengths, and 1% high and 13% for 53 coordination numbers. No formation energy or thermal conductivity was compared.", "properties": {"density": {"bar": "met", "least_change_taken_as_resolved": "12%"}, "Young's modulus": {"bar": "missed, with an error in a change of 21% (23% among films), against a bar of 11% and 64% for predicting no change", "least_change_taken_as_resolved": "26%"}, "refractive index": {"bar": "missed, with an error in a change of 4.1% among films, against a bar of 3.5% and 19% for predicting no change", "least_change_taken_as_resolved": "7%"}, "dielectric constant κ": {"bar": "missed, with an error in a change of 37% (45% among films), against a bar of 15% and 90% for predicting no change", "least_change_taken_as_resolved": "57%"}, "Tauc gap": {"bar": "missed, with an error in a change of 23%, against a bar of 9% and 39% for predicting no change", "least_change_taken_as_resolved": "26%"}, "mean bond length": {"bar": "missed, with an error in a change of 2.7% among films, against a bar of 2% and 22% for predicting no change", "least_change_taken_as_resolved": "4%"}, "mean coordination number": {"bar": "missed, with an error in a change of 13% (15% among films), against a bar of 10% and 69% for predicting no change", "least_change_taken_as_resolved": "17%"}}}, "atoms_in_the_cell": {"Al": 23, "N": 17, "O": 43, "Si": 17}, "density_g_per_cm3": 3.032, "youngs_modulus_gpa": 168.745, "mean_coordination": 4.2, "mean_bond_length_angstrom": 1.762, "formation_energy_ev_per_atom": -2.492, "static_dielectric_constant": 8.919, "refractive_index": 1.762, "tauc_gap_ev": 5.3, "bulk_modulus_gpa": 124.206, "shear_modulus_gpa": 66.249, "electronic_dielectric_constant": 3.047, "hse06_gap_between_levels_at_gamma_ev": 4.546, "failures": [], "structure_from_the_learned_potential": {"cubic_cell_side_angstrom": 10.363, "positions_angstrom": {"Al": [[9.211, 7.03, 8.643], [1.15, 10.242, 4.914], [2.712, 5.825, 8.973], [7.839, 8.871, 1.954], [9.37, 2.735, 1.976], [3.163, 7.803, 4.139], [8.246, 10.198, 4.998], [6.258, 2.805, 0.408], [4.48, 3.559, 7.822], [8.125, 0.792, 0.388], [3.639, 3.463, 0.358], [10.018, 7.675, 5.431], [6.653, 8.818, 9.223], [5.881, 5.322, 5.59], [5.563, 5.813, 10.105], [2.146, 2.251, 6.296], [7.339, 2.522, 6.701], [4.716, 1.135, 8.369], [8.512, 5.099, 0.829], [8.338, 3.609, 9.155], [8.693, 5.076, 6.422], [10.143, 7.472, 0.807], [3.586, 1.469, 3.693]], "N": [[6.873, 9.238, 5.724], [4.158, 4.672, 9.314], [2.443, 8.973, 8.377], [7.831, 8.089, 8.079], [6.98, 4.541, 10.229], [7.454, 9.515, 0.32], [9.601, 3.64, 0.229], [7.344, 10.109, 3.344], [8.775, 2.516, 7.753], [5.78, 5.32, 3.761], [2.062, 8.603, 5.401], [5.019, 8.045, 3.857], [0.408, 1.515, 6.14], [3.69, 3.352, 3.729], [4.515, 1.898, 10.052], [5.111, 6.639, 1.375], [2.765, 6.478, 7.231]], "O": [[2.675, 7.743, 2.466], [1.084, 4.306, 3.357], [1.951, 3.164, 0.552], [2.97, 7.148, 10.208], [8.177, 1.592, 5.381], [7.389, 1.962, 9.724], [10.355, 6.533, 4.204], [1.053, 10.302, 3.149], [6.238, 2.632, 3.725], [5.661, 0.825, 1.632], [3.006, 5.237, 1.856], [5.109, 9.783, 8.495], [9.699, 8.845, 1.839], [8.942, 5.292, 8.14], [7.636, 2.069, 1.822], [7.388, 7.337, 2.645], [7.111, 4.242, 6.233], [3.412, 2.09, 7.529], [5.095, 3.605, 1.551], [0.902, 2.604, 8.612], [5.086, 0.482, 4.119], [5.265, 7.55, 9.272], [0.146, 8.069, 9.549], [8.756, 6.67, 0.095], [0.43, 6.187, 1.685], [0.039, 0.162, 8.501], [0.304, 7.575, 7.097], [2.568, 1.076, 5.024], [8.434, 6.819, 5.845], [2.937, 5.87, 4.518], [3.198, 1.096, 2.046], [8.967, 4.619, 2.546], [9.756, 1.017, 1.19], [1.32, 9.89, 0.435], [9.866, 2.148, 3.553], [9.583, 4.008, 5.398], [1.987, 3.985, 6.165], [3.97, 9.543, 0.335], [5.808, 2.324, 7.544], [9.79, 9.409, 5.108], [5.931, 6.799, 6.438], [1.184, 5.134, 9.33], [4.436, 4.571, 6.351]], "Si": [[1.009, 9.451, 9.26], [10.33, 5.46, 3.043], [4.215, 0.683, 0.895], [5.252, 3.825, 3.192], [0.817, 3.663, 9.891], [10.199, 1.668, 7.798], [6.555, 1.231, 2.917], [5.902, 9.4, 4.325], [7.19, 7.786, 6.571], [2.926, 5.261, 6.096], [3.96, 8.655, 9.322], [3.429, 6.804, 1.418], [0.378, 10.176, 1.744], [2.651, 4.605, 3.328], [1.952, 7.957, 6.982], [5.857, 6.823, 2.897], [9.68, 2.443, 5.105]]}}, "structure_relaxed_by_dft": {"cubic_cell_side_angstrom": 10.35, "positions_angstrom": {"Al": [[9.213, 7.023, 8.624], [1.144, 10.228, 4.905], [2.702, 5.826, 8.961], [7.84, 8.849, 1.955], [9.369, 2.735, 1.977], [3.147, 7.806, 4.125], [8.23, 10.183, 4.994], [6.244, 2.79, 0.416], [4.471, 3.552, 7.812], [8.113, 0.791, 0.396], [3.628, 3.469, 0.365], [10.008, 7.669, 5.428], [6.656, 8.808, 9.216], [5.874, 5.318, 5.592], [5.56, 5.803, 10.089], [2.141, 2.252, 6.281], [7.318, 2.514, 6.678], [4.7, 1.125, 8.346], [8.494, 5.093, 0.824], [8.321, 3.592, 9.146], [8.684, 5.072, 6.411], [10.137, 7.453, 0.802], [3.574, 1.464, 3.686]], "N": [[6.85, 9.232, 5.722], [4.149, 4.669, 9.302], [2.451, 8.963, 8.366], [7.834, 8.092, 8.069], [6.966, 4.526, 10.214], [7.441, 9.499, 0.332], [9.586, 3.633, 0.238], [7.331, 10.093, 3.335], [8.757, 2.507, 7.735], [5.774, 5.313, 3.762], [2.047, 8.595, 5.393], [5.007, 8.035, 3.847], [0.4, 1.514, 6.131], [3.679, 3.348, 3.728], [4.497, 1.901, 10.026], [5.109, 6.635, 1.372], [2.765, 6.474, 7.22]], "O": [[2.664, 7.744, 2.454], [1.075, 4.292, 3.349], [1.945, 3.155, 0.568], [2.976, 7.148, 10.187], [8.164, 1.593, 5.364], [7.382, 1.96, 9.719], [0.001, 6.523, 4.209], [1.065, 10.283, 3.146], [6.234, 2.634, 3.735], [5.664, 0.875, 1.614], [3.0, 5.233, 1.846], [5.112, 9.766, 8.479], [9.7, 8.825, 1.836], [8.938, 5.287, 8.126], [7.641, 2.076, 1.828], [7.388, 7.322, 2.658], [7.101, 4.24, 6.239], [3.4, 2.085, 7.511], [5.083, 3.594, 1.553], [0.894, 2.592, 8.615], [5.076, 0.484, 4.101], [5.273, 7.533, 9.263], [0.16, 8.054, 9.54], [8.746, 6.66, 0.091], [0.43, 6.169, 1.686], [0.052, 0.149, 8.477], [0.3, 7.563, 7.097], [2.561, 1.074, 5.019], [8.419, 6.814, 5.834], [2.926, 5.869, 4.503], [3.192, 1.085, 2.04], [8.942, 4.611, 2.546], [9.746, 1.01, 1.189], [1.335, 9.881, 0.434], [9.872, 2.142, 3.546], [9.57, 4.013, 5.378], [1.973, 3.985, 6.153], [3.982, 9.528, 0.34], [5.796, 2.316, 7.526], [9.776, 9.402, 5.104], [5.918, 6.793, 6.446], [1.18, 5.13, 9.326], [4.426, 4.566, 6.343]], "Si": [[1.023, 9.435, 9.246], [10.306, 5.449, 3.047], [4.213, 0.69, 0.886], [5.241, 3.82, 3.196], [0.808, 3.658, 9.891], [10.183, 1.662, 7.789], [6.556, 1.238, 2.918], [5.889, 9.388, 4.318], [7.179, 7.784, 6.571], [2.917, 5.259, 6.082], [3.963, 8.638, 9.31], [3.428, 6.803, 1.414], [0.389, 10.159, 1.741], [2.642, 4.598, 3.318], [1.95, 7.949, 6.972], [5.85, 6.813, 2.898], [9.67, 2.443, 5.097]]}}, "run_times": ["melt and quench on the learned potential PET-MAD-S 1.6 (with VASP's single points, to correct its pressure), 6 runs (98 to 100 atoms): 6,114 to 7,013 s each on 4 vCPUs (AMD EPYC).", "r²SCAN+rVV10 relaxation in VASP, 6 runs (98 to 100 atoms): 169 to 444 s each on 16 vCPUs (AMD EPYC, Intel Xeon).", "r²SCAN response to a field in VASP, 4 runs (100 atoms): 515 to 1,081 s each on 16 vCPUs (AMD EPYC, Intel Xeon).", "r²SCAN+rVV10 force constants in VASP, 4 runs (100 atoms): 372 to 564 s each on 16 vCPUs (AMD EPYC).", "r²SCAN+rVV10 elastic constants in VASP, 6 runs (98 to 100 atoms): 516 to 932 s each on 16 vCPUs (AMD EPYC, Intel Xeon).", "HSE06 levels in VASP, 4 runs (100 atoms): 73 to 157 s each on 16 vCPUs (AMD EPYC, Intel Xeon).", "r²SCAN optical spectrum in VASP, 4 runs (100 atoms): 465 to 658 s each on 16 vCPUs (AMD EPYC)."]}